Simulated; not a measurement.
{"formula": "Ru", "space_group": "P6_3/mmc", "property": "sound speeds, the Debye temperature, and rough estimates of the thermal conductivity", "method": {"name": "Christoffel's equation for sound, starting from the crystal as relaxed in PBE+D3", "program": "dft", "run_in": "PBE+D3", "by_quantity": ["Debye temperature, longitudinal speed of sound, transverse speed of sound: PBE+D3, from the elastic constants"], "in_general": "The elastic constants, from strained cells in the ground state's own method, give the speeds and the Debye temperature. Cahill's model gives the conductivity of a glass, and Slack's formula a rough one for the crystal, with no scattering calculated and the anharmonicity guessed from Poisson's ratio. In our test on 51 measured crystals, with r²SCAN's elastic constants, Slack's was typically off by a factor of 2.6, either way. The ground state's own program gives the stresses. Our own scripts fit the elastic constants to them, and apply the published formulas."}, "values": {"longitudinal_sound_speed_of_a_polycrystal_in_km/s": 7.04, "shear_sound_speed_of_a_polycrystal_in_km/s": 4.12, "Debye_mean_of_the_sound_speeds_in_km/s": 4.56, "highest_sound_speed_in_any_direction_in_km/s": 7.43, "lowest_sound_speed_in_any_direction_in_km/s": 4.01, "acoustic_impedance_of_a_polycrystal_in_MRayl": 87.9, "Debye_temperature_from_the_elastic_constants_in_K": 571, "least_lattice_thermal_conductivity_at_300_K_by_Cahill's_model_in_W/(m_K)": 1.22, "lattice_thermal_conductivity_at_300_K_by_Slack's_formula_in_W/(m_K)": null}, "structure": {"cell": {"a": 2.699, "c": 4.262}, "sites": [["Ru", "2c", "1/3", "2/3", 0.25]], "relaxed_in": "PBE+D3", "starting_structure": "a measured one from the Crystallography Open Database"}, "notes_on_the_results": {"notes": ["Sound, from the elastic constants by the DFT code's PBE+D3: in a polycrystal 7.04 km/s lengthwise and 4.12 in shear, from a bulk modulus of 336 GPa, a shear modulus of 212 GPa and a density of 12.49 g/cm³. Its acoustic impedance is 87.9 MRayl.", "The three waves' speeds in km/s are 7.00, 4.08 and 4.01 along a; 7.43, 4.01 and 4.01 along c. Over all directions they range from 4.01 to 7.43.", "Debye temperature: 571 K, from a mean speed of 4.56 km/s, which is over the single crystal's directions and weights the slowest waves most.", "Cahill's model gives 1.22 W/(m K) at 300 K for the conductivity that its lattice would have as a glass, which is roughly the least that it could have.", "In PBE+D3 it is a metal, whose electrons carry and scatter heat, so Slack's estimate is left out."]}, "run_times": {"this_calculation": ["PBE+D3 relaxation in a fixed cell for the elastic constants, 2 runs (2 atoms, 17,100 k-points, 1 step): 3 to 4 s each on 4 vCPUs (AMD EPYC).", "PBE+D3 relaxation in a fixed cell for the elastic constants, 2 runs (2 atoms, 17,100 k-points, 3 steps): 13 to 18 s each on 16 vCPUs (AMD EPYC).", "Together these used 8.7 vCPU-minutes."]}}